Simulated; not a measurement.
{"formula": "Ta3MoSeS7", "space_group": "R3m", "property": "band gap", "method": {"name": "HSE06, without phonons or spin–orbit coupling", "program": "dft", "known_error": "In our tests HSE06 left no gap in two magnets that are measured to have one of about 1 eV or more."}, "notes": ["The calculation keeps the crystal's symmetry, so it could miss a gap that needs orbitals or charges to order, or atoms to pair.", "Spin–orbit coupling, which is left out, can open a gap in a partly filled 4d or 5d shell.", "An atomic sphere holds only a third to three quarters of a 4d or 5d ion's spin."], "caution": "Some of these results are doubtful; see the notes after them.", "structure": {"cell": {"a": 3.307, "c": 74.14}, "sites": [["Ta", "3a", 0, 0, 0], ["Ta", "3a", 0, 0, 0.2502], ["Ta", "3a", 0, 0, 0.5005], ["Mo", "3a", 0, 0, 0.7482], ["Se", "3a", 0, 0, 0.4373], ["S", "3a", 0, 0, 0.146], ["S", "3a", 0, 0, 0.1881], ["S", "3a", 0, 0, 0.3947], ["S", "3a", 0, 0, 0.6456], ["S", "3a", 0, 0, 0.6877], ["S", "3a", 0, 0, 0.8958], ["S", "3a", 0, 0, 0.9379]], "relaxed_in": "r²SCAN+rVV10", "starting_structure": "a calculated one, made by putting other elements into a structure from the Materials Project or the Crystallography Open Database and relaxing it with the learned potential PET-OMat"}, "values": {"band_gap_eV": 0.0, "sizes_of_the_largest_moments_within_atomic_spheres_μB": {"Ta": 0.37}}, "ground_state": {"method": "r²SCAN+rVV10", "program": "dft", "energy_above_hull_meV_per_atom": 6, "band_gap_eV": 0.0, "band_gap_with_spin_orbit_eV": 0.0, "magnetic_order": "ferromagnetic", "kind_of_order_is_decided_in_this_method": false}, "notes_on_the_results": {"notes": ["Neither spin has a gap at the Fermi level in HSE06.", "HSE06's run for the gap ends with other moments than the ground state's: the net moment per formula unit goes from 1.95 to 2.34 μB.", "The remaining notes are on the crystal's structure and ground state.", "The crystal's relaxation moved far from the starting structure.", "The magnetic order is undecided, since the lowest states are too close to rank with confidence. DFT often gives a metal weak moments that the real one lacks, so this one's may not be real."]}, "run_times": {"this_property": ["HSE06 single point with band energies, 2 runs (12 atoms, 64 k-points, bands at 5 k-points, spin-polarised): 4.4 to 4.5 min each on 16 vCPUs (AMD EPYC).", "PBEsol+U single point, 5 runs (12 atoms, 25 k-points, spin-polarised): 28 to 60 s each on 4 vCPUs (AMD EPYC), summing to 3.8 min.", "PBEsol+U search for the lowest filling of the orbitals (12 atoms, 25 k-points, spin-polarised, light settings): 3.8 min on 4 vCPUs (AMD EPYC).", "PBEsol+U single point (12 atoms, 25 k-points, spin-polarised): 29 s on 4 vCPUs (AMD EPYC).", "Together these used 2.9 vCPU-hours."]}}